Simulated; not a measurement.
{"formula": "La2Ni3IrSi4", "space_group": "P4mm", "property": "Bader charges", "method": {"name": "r²SCAN, with Bader's analysis of the density", "program": "our DFT code", "known_error": "In our tests on over 100 crystals, our DFT code's and VASP's mean charges of an element differed by 0.01 e in the median, and by about 0.3 e at most, in perchlorates, where our DFT code's match a calculation with all the electrons."}, "notes": ["Sites are numbered by element in the order of the structure's list, and are given only where an element's atoms differ by 0.05 e or more.", "A Bader charge is not an oxidation state: in a salt it's usually smaller, and in an alloy it also counts how the atoms share the space.", "Our own script averages the atoms' charges, and gives any maximum of the density on a bond between two like atoms of a non-metal or metalloid to those atoms.", "Electrons between the atoms, as in an electride, count as an atom's unless the density has a maximum there.", "The values leave out spin–orbit coupling."], "values": {"mean_charges_e": {"La": 1.56, "Ni": -0.58, "Ir": -1.99, "Si": 0.15}, "charges_of_unlike_sites_e": {"La1": 1.59, "La2": 1.53, "Ni1": -0.77, "Ni2": -0.49, "Si1": -0.25, "Si2": -0.05, "Si3": 0.46}, "mean_basin_volumes_Å3": {"La": 19.6, "Ni": 14.7, "Ir": 23.8, "Si": 14.7}}, "structure": {"cell": {"a": 4.144, "c": 9.66}, "sites": [["La", "1a", 0, 0, 0], ["La", "1b", 0.5, 0.5, 0.4965], ["Ni", "1a", 0, 0, 0.6196], ["Ni", "2c", 0.5, 0, 0.2482], ["Ir", "1b", 0.5, 0.5, 0.8714], ["Si", "1a", 0, 0, 0.3665], ["Si", "1b", 0.5, 0.5, 0.1293], ["Si", "2c", 0.5, 0, 0.7383]], "relaxed_in": "r²SCAN", "starting_structure": "a calculated one, made by putting other elements into a structure from the Materials Project or the Crystallography Open Database and relaxing it with the learned potential PET-OMat"}, "ground_state": {"method": "r²SCAN", "program": "our DFT code", "energy_above_hull_meV_per_atom": 33, "magnetic_order": "none"}, "notes_on_the_results": {"notes": ["The remaining notes are on the crystal's structure and ground state.", "The crystal lies 33 meV per atom above another structure of this formula, one from Alexandria in space group P-4m2."]}, "run_times": {"this_property": ["Our DFT code, r²SCAN single point with Bader charges (10 atoms, 576 k-points): 40 s on 4 vCPUs (AMD EPYC)."]}}